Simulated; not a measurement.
{"formula": "CuInHfS4", "space_group": "Imma", "property": "point defect", "of": {"defect": "F on S's site", "site": ["S", "8h", 0, 0.0093, 0.2546]}, "method": {"name": "HSE06 supercell at one k-point, with the atoms held where r²SCAN left them after a search in PBEsol, and corrected for its size", "program": "VASP 6.6.1, with our DFT code for the band gap and the permittivities, and pydefect 0.10.1 for the correction"}, "notes": ["Only the nearest neighbours are listed, so longer bonds may be left out.", "A shallow level's depth isn't the hybrid's own, since the model takes its mass and permittivity from the study in r²SCAN.", "The remaining notes are on the crystal's structure and ground state.", "r²SCAN puts Cu's and Ag's filled d levels too high, so such a compound's gap is typically 0.6 to 1.1 eV too narrow, and can close."], "caution": "Some of these results are doubtful; see the notes after them.", "values": {"host_band_gap_eV": 1.3, "stable_charges": [1, 0], "further_charges_may_be_stable": true, "transition_levels": [{"charges": "+1/0", "above_valence_band_eV": 1.29, "below_conduction_band_eV": 0.01, "kind": "shallow donor"}]}, "structure": {"cell": {"a": 7.321, "b": 7.398, "c": 10.643}, "sites": [["Cu", "4e", 0, 0.25, 0.6203], ["In", "4a", 0, 0, 0], ["Hf", "4c", 0.25, 0.25, 0.25], ["S", "8h", 0, 0.0093, 0.2546], ["S", "8i", 0.2469, 0.25, 0.0085]], "relaxed_in": "r²SCAN", "starting_structure": "a calculated one from the Alexandria database"}, "ground_state": {"method": "r²SCAN", "program": "our DFT code", "energy_above_hull_meV_per_atom": 26, "magnetic_order": "none"}, "notes_on_the_results": {"notes": ["Charges from +1 to −1 were calculated, in a supercell of 56 atoms whose images lie 10.4 Å apart. There, at one mean-value k-point, away from Γ, VASP relaxed eleven defect structures with PBEsol, and then, with r²SCAN, the best at each charge that the defect held. A relaxation stops, often at its first step in the second functional, once it is predicted to gain under 4 meV more in the first or 8 meV in the second, and that gain is counted. One that runs out of steps may have up to 50 meV left. The size correction (after Kumagai and Oba) uses a static permittivity of 16 to 31 by axis, from our DFT code's perturbation theory with r²SCAN. That functional gives this crystal a direct gap of only 0.54 eV, so the permittivity is a rough one, from a coarse k-mesh that avoids the points of high symmetry. Of two sites it is on the one that is lowest at a charge of +1, by 0.04 eV in PBEsol. Its other charges were started only there, and on another site its levels may differ.", "VASP then ran HSE06 on two of the defect's structures and on the perfect cell, with the atoms held. Those are the states that were stable in r²SCAN or might become so, and the hybrid hasn't tested any other charge. The valence-band top is the perfect cell's highest level, moved by r²SCAN's step from its k-point to the true top, and the gap of 1.3 eV is HSE06's by our DFT code. These values leave out spin–orbit coupling, which hardly changes the ground state's gap.", "As the Fermi level rises through the gap, the defect's charge goes from +1 to 0. (+1/0) is shallow: no deeper state of its electron was found, and a hydrogen-like model with a calculated band mass of 0.36 free-electron masses binds it by roughly 0.01 eV. No negative state was found to be stable in the gap.", "Counting from the valence-band top, the study from r²SCAN's energies, in the same gap, has (+1/0) shallow, about 0.01 eV from the conduction-band bottom by a hydrogen-like model.", "At a charge of +1, it has 2 Hf at 2.15 Å and 1 In at 2.91 Å, where S had 1 Cu at 2.34 Å, 2 Hf at 2.55 Å and 1 In at 2.71 Å (of which 1 Cu is now 3.78 Å away), and lies 0.7 Å off the site, and one Cu atom has moved 0.7 Å away from the defect's site.", "In HSE06 some of the charge is in a band at a charge of 0, so that state is left out.", "At a charge of −1 the extra electrons spread widely from each of the search's usual starting structures that settled in PBEsol, whose conduction band lies too low. So four distorted starting structures were relaxed again at a k-point where that band lies 0.36 eV higher. None gave a settled structure with those electrons localised in the gap. A DX centre isn't ruled out.", "These further numbers aren't settled. A state at a charge of 0 isn't counted, since some of the charge is in a band. If it is counted, then by HSE06's own states, at +1 and 0, (+1/0) lies 0.30 eV inside the conduction band. The energy of so spread an electron depends on the cell. At its one k-point, the perfect crystal's lowest empty level lies 0.47 eV above the conduction-band bottom, and the electron gains up to 0.11 eV by exchange with itself."], "on_the_method": {"known_error": "Twenty donors' levels were 0.13 eV from measured ones on average, but the eight deeper than 0.1 eV were 0.3 off and the worst 1.2."}}, "run_times": {"this_property": ["Our DFT code, r²SCAN single point (14 atoms, 45 k-points): 16 s on 4 vCPUs (Intel Xeon).", "Our DFT code, HSE06 single point (14 atoms, 4×4×4 k-mesh): 1.7 min on 16 vCPUs (Intel Xeon).", "Our DFT code, r²SCAN single point with band energies (14 atoms, 4×4×4 k-mesh, bands at 4 k-points): 14 s on 4 vCPUs (Intel Xeon).", "Our DFT code, r²SCAN DFPT permittivity and Born charges with their ground state (14 atoms, 3×3×3 k-mesh): 4.8 min on 16 vCPUs (Intel Xeon).", "Our DFT code, r²SCAN DFPT Γ-point phonons with their ground state (14 atoms, 3×3×3 k-mesh): 13 min on 16 vCPUs (Intel Xeon).", "pydefect, finite-size charge corrections, 11 runs: 2 s each on 4 vCPUs, summing to 22 s.", "Its runs, timed or not, include those on the perfect crystal, and the semilocal search for the defect's structures."]}}